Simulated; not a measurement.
{"formula": "Mg6Ga5", "space_group": "C2/m", "property": "plasma frequency and Fermi velocity", "method": {"name": "r²SCAN", "program": "The DFT code and BoltzTraP2 26.3.1", "known_error": "In our tests on 28 metals, its plasma frequencies missed the measured ones by 13% in the median and were mostly too high, most of all in the magnets Fe and FeSn, at 1.7 and 2.6 times the measured."}, "notes": ["BoltzTraP2 interpolated the bands from 16004 irreducible k-points. The sums over the Fermi surface are at 300 K, without spin–orbit coupling. The plasma frequency is Drude's, unscreened. All electrons are taken to have one mean free path λ, which isn't calculated. Correlations that make electrons heavier are left out."], "structure": {"cell": {"a": 8.694, "b": 9.81, "c": 5.395, "beta": 105.83}, "sites": [["Mg", "4i", 0.2973, 0, 0.8029], ["Mg", "8j", 0.2121, 0.3411, 0.7073], ["Ga", "2a", 0, 0, 0], ["Ga", "4g", 0, 0.2736, 0], ["Ga", "4h", 0, 0.1326, 0.5]], "relaxed_in": "r²SCAN", "starting_structure": "a calculated one from the Alexandria database"}, "values": {"plasma_frequency_eV": 5.87, "rms_fermi_velocity_1e5_m_per_s": 8.76, "resistivity_times_mean_free_path_1e-16_ohm_m2": 13.8, "lowest_plasma_frequency_eV": 5.22, "highest_plasma_frequency_eV": 6.72, "resistivity_times_mean_free_path_along_best_axis_1e-16_ohm_m2": 11.4, "resistivity_times_mean_free_path_along_worst_axis_1e-16_ohm_m2": 16.4}, "ground_state": {"method": "r²SCAN", "program": "dft", "energy_above_hull_meV_per_atom": 124, "magnetic_order": "none"}, "notes_on_the_results": {"notes": ["The plasma frequency is 6.72 eV at 5° from the normal to the ab plane, 5.56 along b and 5.22 at 5° from a, with a root mean square of 5.87. On their own k-mesh, these sums have 0.35 states per eV and atom at the Fermi level.", "The resistivity times λ is 11.4 × 10⁻¹⁶ Ω m² at 13° from the normal to the ab plane, 14.5 along b and 16.4 at 13° from a, with a harmonic mean of 13.8."]}, "run_times": {"this_property": ["r²SCAN single point with band energies, 19 runs (11 atoms, 224 k-points): from 8 s (bands at 97 k-points) to 2.2 min (bands at 2,287 k-points) on 16 vCPUs, summing to 11 min.", "BoltzTraP2, band interpolation and Boltzmann transport, 4 runs (11 atoms, 6 bands): from 7 s (97 irreducible k-points) to 30 s (2,050 irreducible k-points) on 4 vCPUs (AMD EPYC), summing to 63 s.", "BoltzTraP2, band interpolation and Boltzmann transport, 2 runs (11 atoms, 6 bands): 87 s (5,864 irreducible k-points) and 16 min (16,004 irreducible k-points) on 32 vCPUs.", "Together these used 12 vCPU-hours."]}}